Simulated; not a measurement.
{"formula": "TlGeAsO4", "space_group": "P2_1/m", "property": "refractive index and optical absorption", "method": {"name": "r²SCAN+rVV10 by independent particles, moved to HSE06's gap, without excitons, local fields, phonons or spin–orbit coupling", "program": "dft", "known_error": "In our tests on 54 crystals with direct gaps over 1.2 eV, it missed the refractive index measured below the gap by 3% on average, while Abbe numbers were about a quarter too high, and absorption near the edge was often only half the measured."}, "notes": ["Local fields would lower the index and the absorption most for light polarised perpendicular to its chains. If p, d or f levels of Tl form a band edge, spin–orbit coupling mixes them, which can brighten a weak or forbidden transition, though not one that parity forbids, and can shrink the spread between polarisations.", "Coordinates of k are in the reciprocal axes of the conventional cell.", "The remaining notes are on the crystal's structure and ground state.", "The gap in r²SCAN+rVV10 is typically 20 to 30% too narrow, by our tests.", "With spin–orbit coupling a gap in r²SCAN+rVV10 is usually too narrow, so it needn't be nearer the real one than the gap without."], "caution": "Some of these results are doubtful; see the notes after them.", "values": {"refractive_index_at_long_wavelengths": 1.91, "electronic_permittivity": 3.64, "refractive_index_at_589_nm": 1.96, "refractive_index_at_589_nm_by_polarisation": {"at 45° from a": 1.95, "along b": 1.96, "at 30° from c": 1.97}, "birefringence_at_long_wavelengths": 0.018, "birefringence_at_589_nm": 0.018, "abbe_number": 25, "onset_of_direct_absorption_at_1_per_μm_eV": 4.2, "onset_above_band_gap_eV": 0.04, "onset_of_direct_absorption_at_10_per_μm_eV": 4.72, "direct_absorption_at_589_nm_per_μm": 0, "efficiency_of_an_ideal_solar_cell_0.5_μm_thick_by_direct_absorption_percent": 0.0}, "structure": {"cell": {"a": 6.508, "b": 5.436, "c": 7.288, "beta": 105.1}, "sites": [["Tl", "2e", 0.2313, 0.25, 0.0229], ["Ge", "2e", 0.7981, 0.25, 0.3142], ["As", "2e", 0.2693, 0.25, 0.5064], ["O", "2e", 0.0015, 0.25, 0.5345], ["O", "2e", 0.8803, 0.25, 0.1115], ["O", "4f", 0.3676, 0.0068, 0.6697]], "relaxed_in": "r²SCAN+rVV10", "starting_structure": "a calculated one from the Alexandria database"}, "ground_state": {"method": "r²SCAN+rVV10", "program": "dft", "energy_above_hull_meV_per_atom": 99, "magnetic_order": "none"}, "notes_on_the_results": {"notes": ["Every transition is moved up by 0.78 eV, which makes the least direct gap 4.15 eV, as in HSE06. That is also its band gap.", "The transition across r²SCAN+rVV10's least direct gap, at a point near k = (0.5, 0.44, 0), is weak: its Kane energy 2|p|²/m is 0.46 eV, as a mean over polarisations. The first transition at that point whose mean Kane energy is 1 eV or more lies 1.84 eV higher.", "Some polarisation reaches 1 per μm at 4.16 eV, and at 4.47 eV all of them do, a spread of 0.31 eV. The first polarisation lies nearly perpendicular to the bc plane and the last at 10° from c, 87° apart.", "Up to 11 eV, the mean ε₂, smoothed by 0.1 eV, has peaks of 3.8 at 6.1 eV, 4.3 at 6.8 eV and 3.2 at 10.1 eV.", "Spin–orbit coupling, which is left out, narrows the least direct gap by 0.11 eV, and may move the onsets by as much.", "The onsets share the error of HSE06's gap. In our tests on crystals other than halides to which it gave 4 to 6 eV, HSE06 missed 14 measured band gaps by 0.4 eV on average, nearly always too narrow, and 28 edges of absorption by as much, either way."]}, "run_times": {"this_property": ["HSE06 single point with band energies (14 atoms, 24 k-points, bands at 6 k-points): 20 s on 16 vCPUs (Intel Xeon).", "r²SCAN+rVV10 single point with independent-particle optics (14 atoms, 72 k-points, 36-point k-mesh for the optics, 116 bands, k·p interpolation between the k-points): 94 s on 4 vCPUs (Intel Xeon).", "r²SCAN+rVV10 single point with independent-particle optics (14 atoms, 72 k-points, 1 k-point for the optics, 25 empty bands): 53 s on 4 vCPUs (Intel Xeon).", "Together these used 15 vCPU-minutes."]}}